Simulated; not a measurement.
{"formula": "Fe(SO4)F", "space_group": "C2/c", "property": "barrier to an ion's migration", "of": {"ion": "F", "charge": -1, "mechanism": "interstitial", "path": "the easiest that leads in all three directions"}, "method": {"name": "r²SCAN+U (U = 2.5 eV on Fe) in a supercell, on paths from nudged elastic bands in the learned potential PET-OMat", "program": "The DFT code, with UPET 0.3.1 and ASE 3.30 for the paths", "known_error": "For insulators' own interstitials we have compared only four barriers with measurements, and plain r²SCAN was 0.2 to 0.4 eV too low for F in three fluorites, and 0.06 for Ag in AgBr; none of those tests was on a magnet."}, "notes": ["The barrier is the least energy, above the lowest form of one isolated interstitial, at which the hops that were found join into one network in three directions. The energy to make the interstitial, its binding to other defects, and zero-point motion are left out.", "The supercell has 112 atoms and repeats every 10.2 Å, with the crystal's lattice held. The interstitial is made by adding F⁻, against a uniform background charge, so no polaron goes with it.", "The potential's own figures, the hops' lengths and the size corrections come from structures that the learned potential PET-OMat relaxed and DFT didn't. The potential was trained on PBE, and has no notion of charge.", "Each energy has its own size correction, for the strain between the defect and its periodic copies, which the potential finds in a cell of 224 atoms.", "The limiting hop is that of DFT's path, and needn't be the one that sets the potential's own barrier.", "The search follows a limited number of forms and hops, and can miss a lower path.", "Fixed settings of the search for hops, unless a run says otherwise: BFGS relaxes the defect's forms to 0.015 eV/Å or for 150 steps, whichever comes first. Each hop is first relaxed halfway along, in up to 5 of the roomiest ways past the atoms in between. Only hops that may bear on a barrier, and a few more, get a band, by one of those ways. Another way gets one only if its middle lies below that band's top, so a lower way can be missed. A band starts with 5 to 9 images between its ends, and has springs of 1 eV/Å² and the improved tangent. FIRE moves it to 0.3 eV/Å or for 25 steps, and then, with its top image climbing and looser limits for the others, to 0.04 eV/Å or for 80 steps. A band that passes a resting place is split there. A top image that hasn't settled is then moved on its own, by BFGS. A hop is given up if its ends relax to other places, if over 0.12 eV/Å is left on its top image, or if an atom jumps over 2.2 Å between images. In a larger cell BFGS relaxes each form and saddle to 0.01 eV/Å or for 110 steps, with a saddle kept from moving along its unstable mode, or along its band if none is found. It counts as lost there if its fastest atom's distance to one of its 4 nearest neighbours changes by over 0.3 Å. Any band still running 120 minutes into the search is stopped, and so is any relaxation at 180 minutes.", "Fixed settings of the denser bands in PET-OMat: up to 12 hops that still have no saddle, and may decide the easiest path or the barrier that was asked for, get such bands from two starts, and keep the lower. Those have 7 to 35 images between their ends, whatever number the run has set, and springs of 5 eV/Å². FIRE moves them whole for up to 250 steps, and only then do their top images climb, by BFGS. They are given up 220 minutes into the search, and in this potential the search's other two limits on time are 180 minutes longer than usual.", "Fixed settings of DFT's correction of a hop: it takes up to 10 quasi-Newton steps, which start from the potential's force constants and move no atom over 0.2 Å. They end once the next is predicted to change the energy by under 0.02 eV, or 0.06 after the last that is allowed, and that change is added. A saddle whose first forces reach 0.15 eV/Å (rms) is also tested by a step off it, if any step is left.", "The remaining notes are on the crystal's structure and ground state.", "In our tests on oxides, the gap in r²SCAN with a U missed measured ones by 0.5 eV on average, and was about as often too wide as too narrow.", "r²SCAN+U can choose the wrong magnetic order, or give one to a crystal that really has none."], "caution": "Some of these results are doubtful; see the notes after them.", "values": {"barrier_in_all_three_directions_eV": 0.43, "hops_calculated_in_DFT": [{"between": "form C and form D", "length_Å": 2.64, "saddle_above_the_lowest_form_eV": 0.4}, {"between": "form B and form C", "length_Å": 2.14, "saddle_above_the_lowest_form_eV": 0.41}, {"between": "form C and form C", "length_Å": 1.34, "saddle_above_the_lowest_form_eV": 0.43}, {"between": "form A and form B", "atoms_move_by_Å": [2.56, 1.04], "saddle_above_the_lowest_form_eV": 0.48}, {"between": "form A and form D", "atoms_move_by_Å": [2.18, 1.04], "saddle_above_the_lowest_form_eV": 0.48}], "energy_above_the_lowest_form_eV": {"form A": 0.0, "form B": 0.16, "form D": 0.36}, "neighbours_of_the_moving_ion": {"at_the_limiting_saddle": "2 Fe at 2.06 Å and 4 O at 2.45 to 2.50 Å", "nearest_other_atom_there": "F at 2.43 Å", "nearest_Fe_there_had_they_not_moved": "2.55 Å"}, "size_correction_in_the_barrier_eV": 0.13, "by_the_learned_potential_alone": {"barrier_in_all_three_directions_eV": 0.48, "energies_along_the_limiting_hop_without_size_correction_eV": [0.16, 0.26, 0.39, 0.34, 0.25, 0.19, 0.14], "limiting_hop_bows_by_Å": 0.3}}, "structure": {"cell": {"a": 7.344, "b": 7.092, "c": 7.334, "beta": 119.64}, "sites": [["Fe", "4c", 0.25, 0.25, 0], ["S", "4e", 0, 0.1351, 0.25], ["O", "8f", 0.0975, 0.259, 0.1618], ["O", "8f", 0.1616, 0.0173, 0.4186], ["F", "4e", 0, 0.6665, 0.25]], "relaxed_in": "r²SCAN+U (U = 2.5 eV on Fe)", "starting_structure": "a calculated one from the Materials Project"}, "ground_state": {"method": "r²SCAN+U", "program": "dft", "energy_above_hull_meV_per_atom": 0, "magnetic_order": "antiferromagnetic"}, "notes_on_the_results": {"notes": ["As the potential relaxes it, without DFT, the interstitial can rest in several forms. Form A is a pair of F atoms 2.21 Å apart, in place of one on a site of F. Form B, which is 0.12 eV higher, is at (0.26, 0.38, 0.26), with 1 Fe at 1.86 Å, 4 O at 2.38 to 2.78 Å and 2 F at 2.56 to 2.80 Å (1 atom of O has moved 1.1 Å). Form C, which is 0.20 eV higher, is at (0.01, 0.59, 0.04), with 1 Fe at 1.83 Å, 5 O at 2.39 to 2.75 Å and 2 F at 2.36 to 2.76 Å. Form D, which is 0.38 eV higher, is at (0.23, 0.03, 0.64), with 1 Fe at 1.87 Å, 6 O at 2.35 to 2.74 Å, 2 S at 2.58 to 2.96 Å and 1 F at 2.45 Å.", "For the lowest interstitial and the other forms, DFT's energy is that of a structure which the potential relaxed and DFT didn't, since DFT's forces on it were already small. The path also needs 2 other kinds of hop, with lower saddles, which this calculation left to the potential.", "The supercell's net moment is 0.0 μB with the interstitial at rest, and 0.0 at the saddle. Each was started from one pattern of spins, and other states of the spins or orbitals, which weren't searched, could shift the barrier.", "On the potential's interstitial and saddle, r²SCAN+U found forces of 0.07 eV/Å (rms). Relaxing the saddle in r²SCAN+U moved atoms by up to 0.06 Å. That took 1 step for the saddle.", "Of 23 candidate hops, the potential has a finished band for 13. The search dropped 6 of the 23 beforehand, for lying over about 5 eV halfway or for sliding to another resting place. With no correction for the cell's size, it has the limiting hop's top at 0.39 eV. The lowest hops that this calculation left to the potential are one from form A to form C, in which 2 atoms move together, by 1.10 and 1.04 Å, with its top at 0.16 eV; one from form A to form B, in which 2 atoms move together, by 1.61 and 1.04 Å, at 0.17 eV; one from form B to form C, of 2.26 Å, at 0.50 eV. Those with no finished band include one from form B to form D, of 0.92 Å, whose roughly relaxed middle lies at 0.73 eV.", "No barrier is given for the easiest path, since DFT didn't settle the saddle in 10 steps from the learned potential's structure.", "To the potential this lattice is squeezed, with a mean pressure of 3.0 GPa, which can shift its own values. PET-OMat learned the oxides and fluorides of Fe with a Hubbard U. PET-OMat takes no spins as input, and learned mostly from parallel ones.", "In the supercell the potential has 0.33 eV for the saddle that limits its own easiest path, and on the same structures, with no atom moved, a second potential, MACE-MPA-0, has 0.31 eV."]}, "run_times": {"this_property": ["The learned potential PET-OMat, relaxations and nudged elastic bands for an interstitial's hops, then single points of the smaller cell in MACE-MPA-0 (113 atoms, at least 13 paths, minima and saddles relaxed again with 225 atoms): 46 min on 16 vCPUs (Intel Xeon).", "The learned potential PET-OMat, finite-difference Hessian to precondition DFT's steps, 8 runs (113 atoms): 88 s to 2.2 min each on 4 vCPUs (AMD EPYC), summing to 15 min.", "r²SCAN+U single point, 13 runs (113 atoms, 1 k-point, spin-polarised, charged cell): 14 to 52 s each on 16 vCPUs, summing to 7.5 min.", "Together these used 15 vCPU-hours."]}}